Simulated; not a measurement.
{"material": "amorphous Ti₀.₉La₀.₁O₁.₉₅ on GaN", "family": "amorphous insulators on GaN and silicon carbide", "design": {"channel": "GaN", "host": "Ti", "guest": "La", "share": 0.1, "nitrogen": 0}, "what": "one periodic stack of amorphous Ti₀.₉La₀.₁O₁.₉₅ and GaN(0001), with two interfaces", "formula": "Ga120La4Ti33H18N120O81", "method": "Quenched from the melt with the learned potential PET-MAD, and partly relaxed in r²SCAN with the channel's inner planes held. The barriers use this stack's line-up, HSE06 edges for the channel, and dielectric-dependent PBE0 edges for the vibrating glass. The channel is two mirrored halves, whose backs are capped with hydrogen and face each other across a gap.", "check_against_measurements": {"summary": "Barriers for holes were compared with 18 photoemission values from three groups, mostly of simple oxides on GaN. A change of insulator within one group's values was 0.63 eV off, against 1.03 eV for predicting no change, but among the metal oxides alone it was hardly better than predicting no change. Barriers for electrons failed the same check (1.6 eV off, no better than no change), and oxynitrides, the interface's own dipole and the other properties are unchecked.", "properties": {"barrier for holes": {"bar": "missed, with an error in a change of 0.63 eV, where 0.5 was allowed and predicting no change gives 1.03", "least_change_taken_as_resolved": "0.65 eV"}}, "failed": {"barrier for electrons": "an error in a change of 1.63 eV, against a bar of 0.50 and 1.60 for predicting no change"}}, "known_limit": "Against 12 measured cases on GaN and SiC, ten of this method's conduction edges were within about 0.8 eV, as often high as low. MgO's was about 3 eV too low, and that of an oxide of Al and Ti 1.5 eV too high. So a change in the barrier for electrons between insulators was no better than predicting none.", "caveats": ["By our own rule, a cell is partly crystallised if its cations' strongest Bragg peak is over half a perfect crystal's. Glassy ones have 0.15 to 0.4 of it, and some lie between.", "The hybrid's gaps of these glasses can miss those of real films by about 2 eV either way. Silica's is 9.9 eV against a measured 8.9 (Afanas'ev and Stesmans, 2000), and MgO's barriers on GaN are 2.3 eV for holes and 0.1 for electrons, against a measured 1.2 and 2.8 (Supardan and colleagues, 2019)."], "against_photoemission": "This very pair wasn't compared. In the check's TiO₂ on GaN, the insulator's conduction edge over the channel's valence edge is 0.53 eV above one group's measured value, and the barrier for holes is 0.34 eV above one group's measured value. This design may miss by another amount.", "quench_ps": 13.8, "partly_crystallised": false, "strongest_bragg_peak_of_the_cations": 0.335, "barriers_ev": {"electrons": 0.666, "holes": 0.931}, "r2scan_gap_at_one_k_point_ev": 2.396, "largest_force_left_ev_angstrom": 0.076, "structure_from_learned_potential": {"lattice_angstrom": [[9.567, 5.524, 0.0], [-9.567, 5.524, 0.0], [0.0, 0.0, 45.123]], "sites_fractional": [["Ga", 0.0034, 0.5051, 0.6225], ["Ga", 0.1683, 0.8375, 0.6209], ["Ga", 0.9981, 0.9998, 0.6212], ["Ga", 0.1709, 0.3372, 0.6232], ["Ga", 0.336, 0.6702, 0.6214], ["Ga", 0.335, 0.1676, 0.6217], ["Ga", 0.5023, 0.4999, 0.6236], ["Ga", 0.6644, 0.8329, 0.6211], ["Ga", 0.5034, 0.0024, 0.6225], ["Ga", 0.6723, 0.3337, 0.6208], ["Ga", 0.8316, 0.6677, 0.6205], ["Ga", 0.8321, 0.1649, 0.6221], ["N", 0.1701, 0.6714, 0.607], ["N", 0.3367, 0.0032, 0.6079], ["N", 0.1666, 0.1677, 0.6082], ["N", 0.3368, 0.5028, 0.6083], ["N", 0.5007, 0.8361, 0.6072], ["N", 0.5028, 0.3338, 0.6085], ["N", 0.6628, 0.6658, 0.607], ["N", 0.8332, 0.9992, 0.6073], ["N", 0.6686, 0.1657, 0.6064], ["N", 0.8366, 0.5029, 0.6074], ["N", 0.0003, 0.8348, 0.6074], ["N", 0.0017, 0.3344, 0.6096], ["Ga", 0.1673, 0.6673, 0.5642], ["Ga", 0.3344, 0.0005, 0.5644], ["Ga", 0.1666, 0.167, 0.5646], ["Ga", 0.3343, 0.5006, 0.5648], ["Ga", 0.5, 0.8339, 0.5642], ["Ga", 0.5006, 0.3338, 0.5647], ["Ga", 0.6654, 0.6662, 0.5642], ["Ga", 0.8331, 0.9998, 0.5642], ["Ga", 0.6668, 0.1659, 0.564], ["Ga", 0.8341, 0.5003, 0.5643], ["Ga", 0.0001, 0.8335, 0.5641], ["Ga", 0.0003, 0.3334, 0.5652], ["N", 0.0, 0.5, 0.5501], ["N", 0.1667, 0.8333, 0.5501], ["N", 0.0, 0.0, 0.5501], ["N", 0.1667, 0.3333, 0.5501], ["N", 0.3333, 0.6667, 0.5501], ["N", 0.3333, 0.1667, 0.5501], ["N", 0.5, 0.5, 0.5501], ["N", 0.6667, 0.8333, 0.5501], ["N", 0.5, 0.0, 0.5501], ["N", 0.6667, 0.3333, 0.5501], ["N", 0.8333, 0.6667, 0.5501], ["N", 0.8333, 0.1667, 0.5501], ["Ga", 0.0, 0.5, 0.5067], ["Ga", 0.1667, 0.8333, 0.5067], ["Ga", 0.0, 0.0, 0.5067], ["Ga", 0.1667, 0.3333, 0.5067], ["Ga", 0.3333, 0.6667, 0.5067], ["Ga", 0.3333, 0.1667, 0.5067], ["Ga", 0.5, 0.5, 0.5067], ["Ga", 0.6667, 0.8333, 0.5067], ["Ga", 0.5, 0.0, 0.5067], ["Ga", 0.6667, 0.3333, 0.5067], ["Ga", 0.8333, 0.6667, 0.5067], ["Ga", 0.8333, 0.1667, 0.5067], ["N", 0.1667, 0.6667, 0.4925], ["N", 0.3333, 1.0, 0.4925], ["N", 0.1667, 0.1667, 0.4925], ["N", 0.3333, 0.5, 0.4925], ["N", 0.5, 0.8333, 0.4925], ["N", 0.5, 0.3333, 0.4925], ["N", 0.6667, 0.6667, 0.4925], ["N", 0.8333, 1.0, 0.4925], ["N", 0.6667, 0.1667, 0.4925], ["N", 0.8333, 0.5, 0.4925], ["N", 0.0, 0.8333, 0.4925], ["N", 1.0, 0.3333, 0.4925], ["Ga", 0.1667, 0.6667, 0.4491], ["Ga", 0.3333, 1.0, 0.4491], ["Ga", 0.1667, 0.1667, 0.4491], ["Ga", 0.3333, 0.5, 0.4491], ["Ga", 0.5, 0.8333, 0.4491], ["Ga", 0.5, 0.3333, 0.4491], ["Ga", 0.6667, 0.6667, 0.4491], ["Ga", 0.8333, 1.0, 0.4491], ["Ga", 0.6667, 0.1667, 0.4491], ["Ga", 0.8333, 0.5, 0.4491], ["Ga", 0.0, 0.8333, 0.4491], ["Ga", 1.0, 0.3333, 0.4491], ["N", 0.0, 0.5, 0.4349], ["N", 0.1667, 0.8333, 0.4349], ["N", 0.0, 0.0, 0.4349], ["N", 0.1667, 0.3333, 0.4349], ["N", 0.3333, 0.6667, 0.4349], ["N", 0.3333, 0.1667, 0.4349], ["N", 0.5, 0.5, 0.4349], ["N", 0.6667, 0.8333, 0.4349], ["N", 0.5, 0.0, 0.4349], ["N", 0.6667, 0.3333, 0.4349], ["N", 0.8333, 0.6667, 0.4349], ["N", 0.8333, 0.1667, 0.4349], ["Ga", 0.0, 0.5, 0.3916], ["Ga", 0.1667, 0.8333, 0.3916], ["Ga", 0.0, 0.0, 0.3916], ["Ga", 0.1667, 0.3333, 0.3916], ["Ga", 0.3333, 0.6667, 0.3916], ["Ga", 0.3333, 0.1667, 0.3916], ["Ga", 0.5, 0.5, 0.3916], ["Ga", 0.6667, 0.8333, 0.3916], ["Ga", 0.5, 0.0, 0.3916], ["Ga", 0.6667, 0.3333, 0.3916], ["Ga", 0.8333, 0.6667, 0.3916], ["Ga", 0.8333, 0.1667, 0.3916], ["N", 0.1667, 0.6667, 0.3774], ["N", 0.3333, 1.0, 0.3774], ["N", 0.1667, 0.1667, 0.3774], ["N", 0.3333, 0.5, 0.3774], ["N", 0.5, 0.8333, 0.3774], ["N", 0.5, 0.3333, 0.3774], ["N", 0.6667, 0.6667, 0.3774], ["N", 0.8333, 1.0, 0.3774], ["N", 0.6667, 0.1667, 0.3774], ["N", 0.8333, 0.5, 0.3774], ["N", 0.0, 0.8333, 0.3774], ["N", 1.0, 0.3333, 0.3774], ["H", 0.3333, 1.0, 0.3548], ["H", 0.1667, 0.1667, 0.3548], ["H", 0.3333, 0.5, 0.3548], ["H", 0.5, 0.8333, 0.3548], ["H", 0.6667, 0.6667, 0.3548], ["H", 0.6667, 0.1667, 0.3548], ["H", 0.8333, 0.5, 0.3548], ["H", 0.0, 0.8333, 0.3548], ["H", 1.0, 0.3333, 0.3548], ["Ga", 0.9946, 0.5059, 0.9975], ["Ga", 0.1642, 0.8342, 0.0002], ["Ga", 0.9963, 0.0025, 0.9979], ["Ga", 0.1585, 0.3331, 0.0019], ["Ga", 0.3292, 0.6689, 0.0005], ["Ga", 0.3261, 0.168, 0.0005], ["Ga", 0.4935, 0.503, 0.0015], ["Ga", 0.6651, 0.835, 0.0007], ["Ga", 0.4985, 0.0004, 0.0016], ["Ga", 0.6581, 0.3352, 0.9996], ["Ga", 0.8297, 0.6674, 0.9998], ["Ga", 0.8279, 0.1658, 0.9998], ["N", 0.1615, 0.6666, 0.0143], ["N", 0.331, 0.0029, 0.0138], ["N", 0.1599, 0.1666, 0.0144], ["N", 0.3261, 0.5011, 0.0149], ["N", 0.4973, 0.8323, 0.0151], ["N", 0.4923, 0.3344, 0.015], ["N", 0.6631, 0.667, 0.0143], ["N", 0.8328, 0.0028, 0.0145], ["N", 0.6629, 0.1701, 0.0139], ["N", 0.827, 0.4999, 0.0136], ["N", 0.9983, 0.8369, 0.0134], ["N", 0.9917, 0.3366, 0.0133], ["Ga", 0.1656, 0.666, 0.0573], ["Ga", 0.333, 0.0004, 0.0574], ["Ga", 0.1655, 0.1661, 0.0576], ["Ga", 0.3326, 0.5003, 0.0579], ["Ga", 0.4998, 0.8327, 0.0579], ["Ga", 0.4992, 0.3333, 0.0577], ["Ga", 0.6666, 0.6668, 0.0575], ["Ga", 0.8341, 0.0007, 0.0574], ["Ga", 0.6667, 0.1676, 0.0574], ["Ga", 0.8329, 0.4999, 0.057], ["Ga", 1.0, 0.8343, 0.0569], ["Ga", 0.9983, 0.3342, 0.057], ["N", 0.0, 0.5, 0.0717], ["N", 0.1667, 0.8333, 0.0717], ["N", 0.0, 0.0, 0.0717], ["N", 0.1667, 0.3333, 0.0717], ["N", 0.3333, 0.6667, 0.0717], ["N", 0.3333, 0.1667, 0.0717], ["N", 0.5, 0.5, 0.0717], ["N", 0.6667, 0.8333, 0.0717], ["N", 0.5, 0.0, 0.0717], ["N", 0.6667, 0.3333, 0.0717], ["N", 0.8333, 0.6667, 0.0717], ["N", 0.8333, 0.1667, 0.0717], ["Ga", 0.0, 0.5, 0.1151], ["Ga", 0.1667, 0.8333, 0.1151], ["Ga", 0.0, 0.0, 0.1151], ["Ga", 0.1667, 0.3333, 0.1151], ["Ga", 0.3333, 0.6667, 0.1151], ["Ga", 0.3333, 0.1667, 0.1151], ["Ga", 0.5, 0.5, 0.1151], ["Ga", 0.6667, 0.8333, 0.1151], ["Ga", 0.5, 0.0, 0.1151], ["Ga", 0.6667, 0.3333, 0.1151], ["Ga", 0.8333, 0.6667, 0.1151], ["Ga", 0.8333, 0.1667, 0.1151], ["N", 0.1667, 0.6667, 0.1293], ["N", 0.3333, 1.0, 0.1293], ["N", 0.1667, 0.1667, 0.1293], ["N", 0.3333, 0.5, 0.1293], ["N", 0.5, 0.8333, 0.1293], ["N", 0.5, 0.3333, 0.1293], ["N", 0.6667, 0.6667, 0.1293], ["N", 0.8333, 1.0, 0.1293], ["N", 0.6667, 0.1667, 0.1293], ["N", 0.8333, 0.5, 0.1293], ["N", 0.0, 0.8333, 0.1293], ["N", 1.0, 0.3333, 0.1293], ["Ga", 0.1667, 0.6667, 0.1727], ["Ga", 0.3333, 1.0, 0.1727], ["Ga", 0.1667, 0.1667, 0.1727], ["Ga", 0.3333, 0.5, 0.1727], ["Ga", 0.5, 0.8333, 0.1727], ["Ga", 0.5, 0.3333, 0.1727], ["Ga", 0.6667, 0.6667, 0.1727], ["Ga", 0.8333, 1.0, 0.1727], ["Ga", 0.6667, 0.1667, 0.1727], ["Ga", 0.8333, 0.5, 0.1727], ["Ga", 0.0, 0.8333, 0.1727], ["Ga", 1.0, 0.3333, 0.1727], ["N", 0.0, 0.5, 0.1869], ["N", 0.1667, 0.8333, 0.1869], ["N", 0.0, 0.0, 0.1869], ["N", 0.1667, 0.3333, 0.1869], ["N", 0.3333, 0.6667, 0.1869], ["N", 0.3333, 0.1667, 0.1869], ["N", 0.5, 0.5, 0.1869], ["N", 0.6667, 0.8333, 0.1869], ["N", 0.5, 0.0, 0.1869], ["N", 0.6667, 0.3333, 0.1869], ["N", 0.8333, 0.6667, 0.1869], ["N", 0.8333, 0.1667, 0.1869], ["Ga", 0.0, 0.5, 0.2302], ["Ga", 0.1667, 0.8333, 0.2302], ["Ga", 0.0, 0.0, 0.2302], ["Ga", 0.1667, 0.3333, 0.2302], ["Ga", 0.3333, 0.6667, 0.2302], ["Ga", 0.3333, 0.1667, 0.2302], ["Ga", 0.5, 0.5, 0.2302], ["Ga", 0.6667, 0.8333, 0.2302], ["Ga", 0.5, 0.0, 0.2302], ["Ga", 0.6667, 0.3333, 0.2302], ["Ga", 0.8333, 0.6667, 0.2302], ["Ga", 0.8333, 0.1667, 0.2302], ["N", 0.1667, 0.6667, 0.2444], ["N", 0.3333, 1.0, 0.2444], ["N", 0.1667, 0.1667, 0.2444], ["N", 0.3333, 0.5, 0.2444], ["N", 0.5, 0.8333, 0.2444], ["N", 0.5, 0.3333, 0.2444], ["N", 0.6667, 0.6667, 0.2444], ["N", 0.8333, 1.0, 0.2444], ["N", 0.6667, 0.1667, 0.2444], ["N", 0.8333, 0.5, 0.2444], ["N", 0.0, 0.8333, 0.2444], ["N", 1.0, 0.3333, 0.2444], ["H", 0.3333, 1.0, 0.267], ["H", 0.1667, 0.1667, 0.267], ["H", 0.3333, 0.5, 0.267], ["H", 0.5, 0.8333, 0.267], ["H", 0.6667, 0.6667, 0.267], ["H", 0.6667, 0.1667, 0.267], ["H", 0.8333, 0.5, 0.267], ["H", 0.0, 0.8333, 0.267], ["H", 1.0, 0.3333, 0.267], ["O", 0.1923, 0.7676, 0.9078], ["Ti", 0.3406, 0.8516, 0.9371], ["O", 0.6147, 0.642, 0.7659], ["O", 0.9856, 0.9914, 0.6638], ["O", 0.5072, 0.4785, 0.6654], ["O", 0.6606, 0.9774, 0.7093], ["O", 0.1063, 0.6806, 0.7161], ["O", 0.6623, 0.1352, 0.9102], ["O", 0.0967, 0.9299, 0.8104], ["O", 0.0241, 0.6134, 0.8341], ["O", 0.9192, 0.4797, 0.7534], ["O", 0.8439, 0.6871, 0.9594], ["Ti", 0.1349, 0.1527, 0.9299], ["Ti", 0.9802, 0.7628, 0.8336], ["O", 0.9439, 0.5508, 0.8991], ["O", 0.5124, 0.6642, 0.7074], ["O", 0.4301, 0.3705, 0.7257], ["O", 0.5148, 0.3325, 0.9029], ["La", 0.9108, 0.3374, 0.9206], ["Ti", 0.1764, 0.6977, 0.6805], ["O", 0.1291, 0.4952, 0.7955], ["Ti", 0.612, 0.1973, 0.7947], ["O", 0.6161, 0.8399, 0.8539], ["Ti", 0.9624, 0.9631, 0.7971], ["O", 0.8033, 0.1483, 0.9588], ["O", 0.3906, 0.4326, 0.7878], ["Ti", 0.2744, 0.6672, 0.7844], ["Ti", 0.1427, 0.0058, 0.6852], ["La", 0.6008, 0.6244, 0.8193], ["O", 0.2267, 0.3272, 0.8589], ["Ti", 0.772, 0.0976, 0.7418], ["O", 0.7755, 0.9528, 0.7674], ["Ti", 0.7634, 0.7984, 0.7493], ["O", 0.3442, 0.0512, 0.7363], ["O", 0.9415, 0.2385, 0.7631], ["O", 0.4828, 0.4075, 0.8444], ["O", 0.9169, 0.826, 0.7667], ["O", 0.4011, 0.7258, 0.8155], ["O", 0.4337, 0.5903, 0.8784], ["Ti", 0.4929, 0.8886, 0.8376], ["O", 0.3535, 0.8595, 0.8612], ["O", 0.1852, 0.1707, 0.7078], ["O", 0.4867, 0.8272, 0.915], ["O", 0.3872, 0.1149, 0.8633], ["La", 0.2813, 0.2133, 0.8161], ["O", 0.2325, 0.798, 0.7725], ["O", 0.317, 0.1654, 0.6635], ["O", 0.7971, 0.6661, 0.6598], ["O", 0.0182, 0.1872, 0.9031], ["O", 0.6478, 0.3526, 0.7615], ["Ti", 0.4018, 0.4138, 0.8784], ["Ti", 0.9547, 0.3922, 0.7815], ["O", 0.9791, 0.5246, 0.9568], ["Ti", 0.4656, 0.2307, 0.742], ["O", 0.2159, 0.3905, 0.7388], ["O", 0.7876, 0.8129, 0.7083], ["Ti", 0.4123, 0.5052, 0.7519], ["Ti", 0.0044, 0.6795, 0.929], ["O", 0.1847, 0.8243, 0.9596], ["O", 0.5026, 0.968, 0.9613], ["O", 0.1153, 0.1321, 0.7737], ["Ti", 0.2343, 0.8553, 0.7344], ["Ti", 0.8434, 0.4519, 0.8456], ["O", 0.2187, 0.3548, 0.6632], ["Ti", 0.5469, 0.192, 0.889], ["Ti", 0.6745, 0.6303, 0.6878], ["O", 0.6138, 0.3372, 0.96], ["Ti", 0.0357, 0.2288, 0.8624], ["Ti", 0.7595, 0.4036, 0.7291], ["O", 0.3601, 0.8314, 0.7098], ["Ti", 0.8096, 0.8015, 0.9331], ["Ti", 0.6669, 0.9987, 0.9367], ["O", 0.0444, 0.5479, 0.6615], ["O", 0.7081, 0.3103, 0.6594], ["O", 0.4427, 0.1834, 0.7881], ["O", 0.8423, 0.8191, 0.823], ["O", 0.7553, 0.9341, 0.9095], ["O", 0.7301, 0.5388, 0.7129], ["O", 0.6644, 0.6746, 0.9103], ["O", 0.5252, 0.0135, 0.6633], ["O", 0.0842, 0.8472, 0.8641], ["Ti", 0.4947, 0.8013, 0.691], ["O", 0.1706, 0.8553, 0.6625], ["O", 0.0089, 0.0211, 0.9564], ["Ti", 0.3328, 0.3218, 0.6843], ["O", 0.8141, 0.1265, 0.6629], ["O", 0.4606, 0.492, 0.9605], ["O", 0.6407, 0.1083, 0.7653], ["O", 0.9769, 0.3578, 0.8617], ["O", 0.5754, 0.2422, 0.7106], ["O", 0.1411, 0.337, 0.9605], ["Ti", 0.664, 0.1681, 0.6832], ["Ti", 0.5914, 0.776, 0.893], ["O", 0.954, 0.8024, 0.9136], ["O", 0.9237, 0.0932, 0.7173], ["O", 0.8039, 0.3458, 0.8094], ["O", 0.3076, 0.35, 0.9177], ["O", 0.6563, 0.8316, 0.6625], ["O", 0.3918, 0.018, 0.9145], ["O", 0.102, 0.9041, 0.7161], ["O", 0.3119, 0.1883, 0.9593], ["O", 0.3705, 0.6489, 0.7562], ["O", 0.6951, 0.8559, 0.9607], ["La", 0.1865, 0.6143, 0.869], ["O", 0.7853, 0.5747, 0.8394], ["Ti", 0.8217, 0.9843, 0.6852], ["Ti", 0.0929, 0.2117, 0.7407], ["Ti", 0.2536, 0.9632, 0.8848], ["O", 0.3211, 0.6609, 0.959], ["O", 0.0079, 0.1175, 0.8302], ["O", 0.7978, 0.2548, 0.7167], ["O", 0.344, 0.6987, 0.6623], ["Ti", 0.276, 0.4867, 0.9404], ["O", 0.179, 0.0629, 0.9038], ["Ti", 0.4681, 0.3417, 0.9431], ["O", 0.6985, 0.3114, 0.867], ["O", 0.5731, 0.065, 0.8235], ["O", 0.1702, 0.4936, 0.912]]}, "structure_after_r2scan": {"lattice_angstrom": [[9.567, 5.524, 0.0], [-9.567, 5.524, 0.0], [0.0, 0.0, 45.123]], "sites_fractional": [["Ga", 0.006, 0.5042, 0.6227], ["Ga", 0.1713, 0.8365, 0.6209], ["Ga", 0.0016, 0.9995, 0.6213], ["Ga", 0.174, 0.3363, 0.6233], ["Ga", 0.3394, 0.6701, 0.6215], ["Ga", 0.3379, 0.167, 0.6215], ["Ga", 0.5054, 0.4993, 0.6239], ["Ga", 0.6678, 0.8332, 0.6211], ["Ga", 0.5067, 0.0021, 0.6227], ["Ga", 0.6757, 0.3327, 0.6211], ["Ga", 0.8343, 0.667, 0.6205], ["Ga", 0.8355, 0.1646, 0.6223], ["N", 0.1729, 0.6706, 0.6071], ["N", 0.3397, 0.0026, 0.6079], ["N", 0.1696, 0.1672, 0.6082], ["N", 0.3398, 0.5023, 0.6085], ["N", 0.5038, 0.836, 0.6071], ["N", 0.5061, 0.3335, 0.6086], ["N", 0.6655, 0.6655, 0.6072], ["N", 0.8366, 0.999, 0.6073], ["N", 0.6717, 0.165, 0.6065], ["N", 0.8394, 0.5023, 0.6075], ["N", 0.0031, 0.8343, 0.6075], ["N", 0.0048, 0.3341, 0.6096], ["Ga", 0.1676, 0.6672, 0.5643], ["Ga", 0.3348, 0.0005, 0.5645], ["Ga", 0.1669, 0.167, 0.5646], ["Ga", 0.3346, 0.5006, 0.5649], ["Ga", 0.5004, 0.834, 0.5643], ["Ga", 0.5011, 0.3338, 0.5648], ["Ga", 0.6656, 0.6661, 0.5643], ["Ga", 0.8335, 0.9999, 0.5643], ["Ga", 0.667, 0.1659, 0.5641], ["Ga", 0.8344, 0.5003, 0.5644], ["Ga", 0.0004, 0.8335, 0.5642], ["Ga", 0.0007, 0.3334, 0.5653], ["N", 0.0, 0.5, 0.5501], ["N", 0.1667, 0.8333, 0.5501], ["N", 0.0, 0.0, 0.5501], ["N", 0.1667, 0.3333, 0.5501], ["N", 0.3333, 0.6667, 0.5501], ["N", 0.3333, 0.1667, 0.5501], ["N", 0.5, 0.5, 0.5501], ["N", 0.6667, 0.8333, 0.5501], ["N", 0.5, 0.0, 0.5501], ["N", 0.6667, 0.3333, 0.5501], ["N", 0.8333, 0.6667, 0.5501], ["N", 0.8333, 0.1667, 0.5501], ["Ga", 0.0, 0.5, 0.5067], ["Ga", 0.1667, 0.8333, 0.5067], ["Ga", 0.0, 0.0, 0.5067], ["Ga", 0.1667, 0.3333, 0.5067], ["Ga", 0.3333, 0.6667, 0.5067], ["Ga", 0.3333, 0.1667, 0.5067], ["Ga", 0.5, 0.5, 0.5067], ["Ga", 0.6667, 0.8333, 0.5067], ["Ga", 0.5, 0.0, 0.5067], ["Ga", 0.6667, 0.3333, 0.5067], ["Ga", 0.8333, 0.6667, 0.5067], ["Ga", 0.8333, 0.1667, 0.5067], ["N", 0.1667, 0.6667, 0.4925], ["N", 0.3333, 1.0, 0.4925], ["N", 0.1667, 0.1667, 0.4925], ["N", 0.3333, 0.5, 0.4925], ["N", 0.5, 0.8333, 0.4925], ["N", 0.5, 0.3333, 0.4925], ["N", 0.6667, 0.6667, 0.4925], ["N", 0.8333, 1.0, 0.4925], ["N", 0.6667, 0.1667, 0.4925], ["N", 0.8333, 0.5, 0.4925], ["N", 0.0, 0.8333, 0.4925], ["N", 1.0, 0.3333, 0.4925], ["Ga", 0.1667, 0.6667, 0.4491], ["Ga", 0.3333, 1.0, 0.4491], ["Ga", 0.1667, 0.1667, 0.4491], ["Ga", 0.3333, 0.5, 0.4491], ["Ga", 0.5, 0.8333, 0.4491], ["Ga", 0.5, 0.3333, 0.4491], ["Ga", 0.6667, 0.6667, 0.4491], ["Ga", 0.8333, 1.0, 0.4491], ["Ga", 0.6667, 0.1667, 0.4491], ["Ga", 0.8333, 0.5, 0.4491], ["Ga", 0.0, 0.8333, 0.4491], ["Ga", 1.0, 0.3333, 0.4491], ["N", 0.0, 0.5, 0.4349], ["N", 0.1667, 0.8333, 0.4349], ["N", 0.0, 0.0, 0.4349], ["N", 0.1667, 0.3333, 0.4349], ["N", 0.3333, 0.6667, 0.4349], ["N", 0.3333, 0.1667, 0.4349], ["N", 0.5, 0.5, 0.4349], ["N", 0.6667, 0.8333, 0.4349], ["N", 0.5, 0.0, 0.4349], ["N", 0.6667, 0.3333, 0.4349], ["N", 0.8333, 0.6667, 0.4349], ["N", 0.8333, 0.1667, 0.4349], ["Ga", 0.0, 0.5, 0.3916], ["Ga", 0.1667, 0.8333, 0.3916], ["Ga", 0.0, 0.0, 0.3916], ["Ga", 0.1667, 0.3333, 0.3916], ["Ga", 0.3333, 0.6667, 0.3916], ["Ga", 0.3333, 0.1667, 0.3916], ["Ga", 0.5, 0.5, 0.3916], ["Ga", 0.6667, 0.8333, 0.3916], ["Ga", 0.5, 0.0, 0.3916], ["Ga", 0.6667, 0.3333, 0.3916], ["Ga", 0.8333, 0.6667, 0.3916], ["Ga", 0.8333, 0.1667, 0.3916], ["N", 0.1667, 0.6667, 0.3774], ["N", 0.3333, 1.0, 0.3774], ["N", 0.1667, 0.1667, 0.3774], ["N", 0.3333, 0.5, 0.3774], ["N", 0.5, 0.8333, 0.3774], ["N", 0.5, 0.3333, 0.3774], ["N", 0.6667, 0.6667, 0.3774], ["N", 0.8333, 1.0, 0.3774], ["N", 0.6667, 0.1667, 0.3774], ["N", 0.8333, 0.5, 0.3774], ["N", 0.0, 0.8333, 0.3774], ["N", 1.0, 0.3333, 0.3774], ["H", 0.3333, 1.0, 0.3548], ["H", 0.1667, 0.1667, 0.3548], ["H", 0.3333, 0.5, 0.3548], ["H", 0.5, 0.8333, 0.3548], ["H", 0.6667, 0.6667, 0.3548], ["H", 0.6667, 0.1667, 0.3548], ["H", 0.8333, 0.5, 0.3548], ["H", 0.0, 0.8333, 0.3548], ["H", 1.0, 0.3333, 0.3548], ["Ga", 0.9951, 0.5039, 0.9965], ["Ga", 0.1665, 0.831, 0.9986], ["Ga", 0.9971, 0.9995, 0.9973], ["Ga", 0.159, 0.3314, 0.0013], ["Ga", 0.3303, 0.6656, 1.0], ["Ga", 0.3273, 0.1663, 0.0005], ["Ga", 0.4952, 0.5011, 0.0014], ["Ga", 0.6656, 0.8329, 0.0008], ["Ga", 0.499, 0.9981, 0.001], ["Ga", 0.6593, 0.3326, 0.0], ["Ga", 0.827, 0.666, 0.002], ["Ga", 0.8289, 0.1637, 0.9997], ["N", 0.1622, 0.6638, 0.0136], ["N", 0.3314, 0.0003, 0.0132], ["N", 0.1602, 0.1648, 0.014], ["N", 0.3267, 0.4982, 0.0147], ["N", 0.4972, 0.8306, 0.0148], ["N", 0.4934, 0.3327, 0.0151], ["N", 0.6599, 0.6655, 0.0157], ["N", 0.8345, 0.0009, 0.0143], ["N", 0.6636, 0.1672, 0.0139], ["N", 0.8289, 0.4984, 0.0135], ["N", 0.0009, 0.8346, 0.0129], ["N", 0.9928, 0.3356, 0.0128], ["Ga", 0.1656, 0.6658, 0.0569], ["Ga", 0.3329, 0.9998, 0.0571], ["Ga", 0.1653, 0.1659, 0.0573], ["Ga", 0.3326, 0.5001, 0.0577], ["Ga", 0.4997, 0.8324, 0.0577], ["Ga", 0.4992, 0.3333, 0.0578], ["Ga", 0.6655, 0.6666, 0.0582], ["Ga", 0.8343, 0.0004, 0.0573], ["Ga", 0.6665, 0.1669, 0.0573], ["Ga", 0.8334, 0.4995, 0.057], ["Ga", 0.001, 0.8346, 0.0568], ["Ga", 0.9985, 0.3343, 0.0568], ["N", 0.0, 0.5, 0.0717], ["N", 0.1667, 0.8333, 0.0717], ["N", 0.0, 0.0, 0.0717], ["N", 0.1667, 0.3333, 0.0717], ["N", 0.3333, 0.6667, 0.0717], ["N", 0.3333, 0.1667, 0.0717], ["N", 0.5, 0.5, 0.0717], ["N", 0.6667, 0.8333, 0.0717], ["N", 0.5, 0.0, 0.0717], ["N", 0.6667, 0.3333, 0.0717], ["N", 0.8333, 0.6667, 0.0717], ["N", 0.8333, 0.1667, 0.0717], ["Ga", 0.0, 0.5, 0.1151], ["Ga", 0.1667, 0.8333, 0.1151], ["Ga", 0.0, 0.0, 0.1151], ["Ga", 0.1667, 0.3333, 0.1151], ["Ga", 0.3333, 0.6667, 0.1151], ["Ga", 0.3333, 0.1667, 0.1151], ["Ga", 0.5, 0.5, 0.1151], ["Ga", 0.6667, 0.8333, 0.1151], ["Ga", 0.5, 0.0, 0.1151], ["Ga", 0.6667, 0.3333, 0.1151], ["Ga", 0.8333, 0.6667, 0.1151], ["Ga", 0.8333, 0.1667, 0.1151], ["N", 0.1667, 0.6667, 0.1293], ["N", 0.3333, 1.0, 0.1293], ["N", 0.1667, 0.1667, 0.1293], ["N", 0.3333, 0.5, 0.1293], ["N", 0.5, 0.8333, 0.1293], ["N", 0.5, 0.3333, 0.1293], ["N", 0.6667, 0.6667, 0.1293], ["N", 0.8333, 1.0, 0.1293], ["N", 0.6667, 0.1667, 0.1293], ["N", 0.8333, 0.5, 0.1293], ["N", 0.0, 0.8333, 0.1293], ["N", 1.0, 0.3333, 0.1293], ["Ga", 0.1667, 0.6667, 0.1727], ["Ga", 0.3333, 1.0, 0.1727], ["Ga", 0.1667, 0.1667, 0.1727], ["Ga", 0.3333, 0.5, 0.1727], ["Ga", 0.5, 0.8333, 0.1727], ["Ga", 0.5, 0.3333, 0.1727], ["Ga", 0.6667, 0.6667, 0.1727], ["Ga", 0.8333, 1.0, 0.1727], ["Ga", 0.6667, 0.1667, 0.1727], ["Ga", 0.8333, 0.5, 0.1727], ["Ga", 0.0, 0.8333, 0.1727], ["Ga", 1.0, 0.3333, 0.1727], ["N", 0.0, 0.5, 0.1869], ["N", 0.1667, 0.8333, 0.1869], ["N", 0.0, 0.0, 0.1869], ["N", 0.1667, 0.3333, 0.1869], ["N", 0.3333, 0.6667, 0.1869], ["N", 0.3333, 0.1667, 0.1869], ["N", 0.5, 0.5, 0.1869], ["N", 0.6667, 0.8333, 0.1869], ["N", 0.5, 0.0, 0.1869], ["N", 0.6667, 0.3333, 0.1869], ["N", 0.8333, 0.6667, 0.1869], ["N", 0.8333, 0.1667, 0.1869], ["Ga", 0.0, 0.5, 0.2302], ["Ga", 0.1667, 0.8333, 0.2302], ["Ga", 0.0, 0.0, 0.2302], ["Ga", 0.1667, 0.3333, 0.2302], ["Ga", 0.3333, 0.6667, 0.2302], ["Ga", 0.3333, 0.1667, 0.2302], ["Ga", 0.5, 0.5, 0.2302], ["Ga", 0.6667, 0.8333, 0.2302], ["Ga", 0.5, 0.0, 0.2302], ["Ga", 0.6667, 0.3333, 0.2302], ["Ga", 0.8333, 0.6667, 0.2302], ["Ga", 0.8333, 0.1667, 0.2302], ["N", 0.1667, 0.6667, 0.2444], ["N", 0.3333, 1.0, 0.2444], ["N", 0.1667, 0.1667, 0.2444], ["N", 0.3333, 0.5, 0.2444], ["N", 0.5, 0.8333, 0.2444], ["N", 0.5, 0.3333, 0.2444], ["N", 0.6667, 0.6667, 0.2444], ["N", 0.8333, 1.0, 0.2444], ["N", 0.6667, 0.1667, 0.2444], ["N", 0.8333, 0.5, 0.2444], ["N", 0.0, 0.8333, 0.2444], ["N", 1.0, 0.3333, 0.2444], ["H", 0.3333, 1.0, 0.267], ["H", 0.1667, 0.1667, 0.267], ["H", 0.3333, 0.5, 0.267], ["H", 0.5, 0.8333, 0.267], ["H", 0.6667, 0.6667, 0.267], ["H", 0.6667, 0.1667, 0.267], ["H", 0.8333, 0.5, 0.267], ["H", 0.0, 0.8333, 0.267], ["H", 1.0, 0.3333, 0.267], ["O", 0.2074, 0.7492, 0.905], ["Ti", 0.3504, 0.8409, 0.9362], ["O", 0.6234, 0.6387, 0.7661], ["O", 0.9927, 0.9906, 0.6637], ["O", 0.5125, 0.4765, 0.6656], ["O", 0.6719, 0.9786, 0.7094], ["O", 0.1185, 0.6797, 0.7163], ["O", 0.6723, 0.1341, 0.9099], ["O", 0.1096, 0.9175, 0.81], ["O", 0.0379, 0.6135, 0.8348], ["O", 0.9375, 0.48, 0.7544], ["O", 0.7971, 0.6788, 0.9633], ["Ti", 0.1465, 0.1397, 0.9294], ["Ti", 0.9902, 0.7581, 0.8346], ["O", 0.9493, 0.5259, 0.8928], ["O", 0.5241, 0.6661, 0.7066], ["O", 0.4439, 0.3681, 0.7265], ["O", 0.5236, 0.3249, 0.9028], ["La", 0.9279, 0.3198, 0.9193], ["Ti", 0.1825, 0.6951, 0.6802], ["O", 0.1432, 0.4947, 0.7979], ["Ti", 0.6336, 0.2009, 0.7962], ["O", 0.6287, 0.8403, 0.8534], ["Ti", 0.9785, 0.9526, 0.7958], ["O", 0.8092, 0.1471, 0.9587], ["O", 0.4004, 0.4289, 0.7887], ["Ti", 0.2874, 0.6628, 0.7838], ["Ti", 0.1507, 0.0035, 0.6852], ["La", 0.6077, 0.6203, 0.8202], ["O", 0.241, 0.3252, 0.858], ["Ti", 0.7854, 0.0969, 0.7425], ["O", 0.7883, 0.9488, 0.7661], ["Ti", 0.7736, 0.7927, 0.7488], ["O", 0.3542, 0.0511, 0.7381], ["O", 0.9539, 0.2374, 0.7638], ["O", 0.4974, 0.3988, 0.8442], ["O", 0.9297, 0.8193, 0.7652], ["O", 0.4177, 0.7188, 0.8146], ["O", 0.4544, 0.586, 0.8756], ["Ti", 0.5041, 0.8843, 0.8364], ["O", 0.3567, 0.8486, 0.8586], ["O", 0.1962, 0.1679, 0.7081], ["O", 0.4968, 0.8197, 0.9147], ["O", 0.3923, 0.1071, 0.862], ["La", 0.2948, 0.2043, 0.8158], ["O", 0.2491, 0.7964, 0.7725], ["O", 0.3239, 0.1637, 0.6633], ["O", 0.8025, 0.6623, 0.6599], ["O", 0.0319, 0.1766, 0.9025], ["O", 0.6674, 0.3514, 0.7611], ["Ti", 0.4164, 0.4074, 0.8777], ["Ti", 0.9671, 0.3909, 0.7833], ["O", 0.9839, 0.5195, 0.9548], ["Ti", 0.4838, 0.2307, 0.7422], ["O", 0.2287, 0.3858, 0.7386], ["O", 0.7966, 0.8117, 0.7078], ["Ti", 0.4253, 0.4999, 0.7526], ["Ti", 0.0304, 0.6611, 0.9242], ["O", 0.1968, 0.8157, 0.9584], ["O", 0.5059, 0.9651, 0.9607], ["O", 0.1257, 0.1244, 0.7733], ["Ti", 0.2484, 0.8559, 0.7346], ["Ti", 0.8611, 0.4604, 0.8514], ["O", 0.2236, 0.3493, 0.6632], ["Ti", 0.5571, 0.1854, 0.888], ["Ti", 0.6816, 0.6257, 0.6883], ["O", 0.6146, 0.3281, 0.9605], ["Ti", 0.0501, 0.2153, 0.8615], ["Ti", 0.7809, 0.4066, 0.7293], ["O", 0.3741, 0.8357, 0.7103], ["Ti", 0.818, 0.7994, 0.9357], ["Ti", 0.6717, 0.9944, 0.9371], ["O", 0.0482, 0.5456, 0.6618], ["O", 0.7169, 0.3097, 0.6594], ["O", 0.4651, 0.1882, 0.7889], ["O", 0.8521, 0.811, 0.8213], ["O", 0.7651, 0.9371, 0.9096], ["O", 0.7406, 0.5377, 0.7134], ["O", 0.682, 0.6783, 0.9096], ["O", 0.5343, 0.0133, 0.6632], ["O", 0.0844, 0.8454, 0.866], ["Ti", 0.5054, 0.8034, 0.6907], ["O", 0.1769, 0.8525, 0.6624], ["O", 0.0075, 0.0053, 0.9556], ["Ti", 0.3384, 0.3187, 0.6845], ["O", 0.8241, 0.1278, 0.663], ["O", 0.4633, 0.4839, 0.9604], ["O", 0.6564, 0.1076, 0.7663], ["O", 0.992, 0.3421, 0.8608], ["O", 0.5856, 0.2387, 0.7102], ["O", 0.145, 0.3336, 0.9597], ["Ti", 0.6748, 0.1676, 0.6831], ["Ti", 0.6102, 0.7789, 0.8927], ["O", 0.9638, 0.7733, 0.9195], ["O", 0.9356, 0.0937, 0.717], ["O", 0.8198, 0.3483, 0.8105], ["O", 0.316, 0.3424, 0.917], ["O", 0.6642, 0.8348, 0.6622], ["O", 0.4001, 0.0042, 0.9123], ["O", 0.1135, 0.9022, 0.716], ["O", 0.3148, 0.1817, 0.9592], ["O", 0.3783, 0.6411, 0.7552], ["O", 0.6943, 0.8573, 0.9608], ["La", 0.2072, 0.5892, 0.8639], ["O", 0.8, 0.5781, 0.8438], ["Ti", 0.8305, 0.9842, 0.6853], ["Ti", 0.1031, 0.2088, 0.7411], ["Ti", 0.267, 0.9503, 0.8824], ["O", 0.3277, 0.6535, 0.9586], ["O", 0.026, 0.1054, 0.8298], ["O", 0.8101, 0.2549, 0.717], ["O", 0.351, 0.7001, 0.6623], ["Ti", 0.2855, 0.4795, 0.94], ["O", 0.1901, 0.049, 0.9048], ["Ti", 0.4732, 0.3343, 0.9428], ["O", 0.7024, 0.3012, 0.8653], ["O", 0.5871, 0.0625, 0.8242], ["O", 0.1841, 0.4893, 0.9106]]}, "definitions": "The barrier for holes is the channel's valence edge less the insulator's, and that for electrons is the insulator's conduction edge less the channel's. By our own rule, the glass's valence edge passes over one filled level for every 20 anions, which in oxides usually puts it 0.2 to 0.7 eV under the highest, and with nitrogen can put it further. Its conduction edge passes over up to as many empty levels that are spread over fewer than ten atoms.", "run_times": ["r²SCAN and HSE06 on the channel's crystal (4 atoms): 11 s on 16 vCPUs (Intel Xeon).", "melt, quench and vibrations of the glass with PET-MAD, 6 runs (103 atoms): 2,881 to 3,139 s each on 4 vCPUs (AMD EPYC).", "r²SCAN relaxation of the glass in the DFT code, 6 runs (103 atoms): 162 to 531 s each on 16 vCPUs (AMD EPYC, Intel Xeon).", "levels of the glass in the DFT code, once with HSE06 and twice with dielectric-dependent PBE0, 6 runs (103 atoms): 287 to 853 s each on 16 vCPUs (AMD EPYC, Intel Xeon).", "melt and quench of the insulator on the channel with PET-MAD, 10 runs (286 atoms): 755 to 1,679 s each on 16 vCPUs (AMD EPYC, Intel Xeon).", "r²SCAN relaxation of the stack in the DFT code, 10 runs (376 atoms): 482 to 861 s each on 16 vCPUs (AMD EPYC, Intel Xeon)."]}